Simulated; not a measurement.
{"formula": "FeSbS", "space_group": "P2_1/c", "property": "point defect", "of": {"defect": "N on S's site"}, "method": {"name": "r²SCAN supercell at one k-point, searched from several starting structures in PBEsol, corrected for its size, and set against HSE06's band edges", "program": "VASP 6.6.1, with our DFT code for the band edges and the permittivity, and pydefect 0.10.1 for the correction", "known_error": "Twenty-four acceptors' levels were 0.26 eV from measured ones on average, and mostly too deep; formation energies were 0.5 eV off for Schottky and Frenkel pairs, nearly all in halides, and a like calculation of neutral oxygen vacancies was 0.8 eV off."}, "notes": ["Charges from +3 to −1 were calculated, in a supercell of 72 atoms whose images lie 11.2 Å apart. There, at one mean-value k-point, away from Γ, VASP relaxed 16 defect structures with PBEsol, and then, with r²SCAN, the best at each charge that the defect held. A relaxation stops, often at its first step in the second functional, once it is predicted to gain under 4 meV more in the first or 8 meV in the second, and that gain is counted. One that runs out of steps may have up to 50 meV left. The size correction (after Kumagai and Oba) uses a static permittivity of 33 to 35 by axis."], "caution": "Some of these results are doubtful; see the notes after them.", "values": {"host_band_gap_eV": 1.31, "stable_charges": [2, 0, -1], "further_charges_may_be_stable": true, "transition_levels": [{"charges": "+2/0", "above_valence_band_eV": 0.65, "below_conduction_band_eV": 0.66}, {"charges": "0/-1", "above_valence_band_eV": 0.89, "below_conduction_band_eV": 0.42}], "formation_energy_with_fermi_level_at_valence_band_top_eV": {"+2": 1.25, "+1": 1.96, "0": 2.55, "-1": 3.44}, "formation_energy_with_fermi_level_in_mid_gap_eV": 2.55, "growth_for_these_energies": {"favours_the_defect": "most", "chemical_potentials_from_elements_at_0_K_eV": {"N": -1.03, "S": -1.1}, "in_equilibrium_with": ["the phases into which the crystal would decompose, in its place", "elemental Fe", "N₂ gas at 1000 K and 1 bar", "solid FeS from the Materials Project"]}, "unpaired_electrons": {"+2": null, "0": 1, "-1": 0}, "capture_of_a_carrier": {"charge_before": -1, "captures": "hole", "zero_phonon_line_eV": 0.89, "relaxation_energy_eV": 0.18, "mean_phonon_energy_meV": 34, "huang_rhys_factor": 5.2, "classical_barrier_to_nonradiative_capture_eV": 0.73, "emission_peak_if_radiative_eV": 0.71, "emission_width_at_300_K_eV": 0.24}}, "structure": {"cell": {"a": 6.018, "b": 5.908, "c": 5.996, "beta": 112.19}, "sites": [["Fe", "4e", 0.1986, 0.0169, 0.1972], ["Sb", "4e", 0.3527, 0.6319, 0.1305], ["S", "4e", 0.1415, 0.137, 0.8288]], "relaxed_in": "r²SCAN", "starting_structure": "a measured one from the Crystallography Open Database"}, "ground_state": {"method": "r²SCAN", "program": "our DFT code", "energy_above_hull_meV_per_atom": 114, "magnetic_order": "none"}, "notes_on_the_results": {"notes": ["Aligned by the mean electrostatic potential, HSE06's valence-band top lies 0.38 eV below r²SCAN's, and its conduction-band bottom 0.11 eV above r²SCAN's, whose gap is 0.83 eV with the supercell's settings. These values leave out spin–orbit coupling, which hardly changes the ground state's gap. Unless it is said below, a deep level stays put while those edges move, so its depth changes by that edge's shift.", "The level (+2/0) takes more than one electron at once, but there the charge +1 lies 0.06 eV higher, so near that a negative U isn't shown.", "At a charge of −1, it has 3 Fe at 1.96 to 2.39 Å and 1 Sb at 2.25 Å, where S had 3 Fe at 2.19 to 2.26 Å and 1 Sb at 2.59 Å. At a charge of 0, with one unpaired electron and 41% of the atoms' spin on one Fe, it has 2 Fe at 1.94 Å and 1 Sb at 2.27 Å, where S had 3 Fe at 2.19 to 2.26 Å and 1 Sb at 2.59 Å (of which 1 Fe is now 2.47 Å away). At a charge of +2, with one unpaired electron and 48% of the atoms' spin on two Fe, it has 3 Fe at 1.93 to 2.02 Å and 1 Sb at 2.31 Å, where S had 3 Fe at 2.19 to 2.26 Å and 1 Sb at 2.59 Å.", "These energies put the crystal 114 meV per atom above its competing phases of other formulas, so it is taken as level with them, which narrows the chemical potentials' range or fixes them.", "At a charge of −1 the defect can capture a hole from the valence-band top, which frees 0.89 eV. The atoms then move, by 1.5 amu^½ Å in mass-weighted distance, and give 0.18 eV to phonons, so the emission peaks at 0.71 eV. Of that relaxation, 0.02 eV is the correction for the cell's size, mostly for the ions' polarisation beyond it. The motion and its forces are only those within the cell. By the forces that set off that motion, the phonons' mean energy is 34 meV, and so the Huang–Rhys factor is 5.2. That makes the band 0.18 eV wide at half its height in the cold, and 0.24 eV at 300 K. The two states' parabolas cross 0.73 eV up, which is the classical barrier to capture without light. Any error in HSE06's gap passes into these energies. Stiff modes rule the phonons' mean energy, so the Huang–Rhys factor is a lower bound. In our tests in GaN, this method's emission peaks were 0.15 to 0.9 eV too low.", "The spin isn't settled, since with three unpaired electrons the charge of +2 lies only about 0.12 eV higher than with one.", "N₂ is taken as no richer than at 1000 K and 1 bar, and all else is at 0 K. No growth is in equilibrium with so unstable a crystal. Its own atoms' chemical potentials are on average 0.11 eV higher than those that are used, and one element's may be many times that, which would shift the formation energies, but not the levels.", "Each charge's spin was chosen at a k-point that splits degenerate levels, and in PBEsol unless another came close there, so a higher one may be the true one. Only the nearest neighbours are listed, so longer bonds may be left out. HSE06 may make the gap of a non-magnetic compound of Fe far too wide, as it does pyrite's by over 1 eV, so levels may lie nearer one edge or both than is given. The edges' error also passes into the formation energies of charged states, and of those with a shallow or localised carrier.", "The remaining notes are on the crystal's structure and ground state.", "Without spin–orbit coupling, a narrow gap in r²SCAN of a compound of Sb, Te, Hg or Tl can be too wide as well as too narrow."]}, "run_times": {"this_property": ["Our DFT code, r²SCAN single point (12 atoms, 48 k-points): 9 s on 4 vCPUs (AMD EPYC).", "Our DFT code, HSE06 single point with band energies (12 atoms, 80 k-points, bands at 4 k-points): 2.6 min on 16 vCPUs (AMD EPYC).", "Our DFT code, HSE06 single point (12 atoms, 80 k-points): 82 s on 16 vCPUs (AMD EPYC).", "Our DFT code, r²SCAN single point with band energies (12 atoms, 96 k-points, bands at 4 k-points): 12 s on 4 vCPUs (AMD EPYC).", "Our DFT code, r²SCAN DFPT Γ-point phonons, permittivity and Born charges with their ground state (12 atoms, 120 k-points, further k-points of its own for the field's response): 58 s on 16 vCPUs (AMD EPYC).", "pydefect, finite-size charge corrections, 19 runs: 2 to 4 s each on 4 vCPUs, summing to 52 s.", "Its runs, timed or not, include those on the perfect crystal, and any on an element, but not those behind its hull of competing phases."]}}